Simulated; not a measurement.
{"fragment": "O", "formula": "O", "covered_by": "acac*, 3 in the cell, or 1.7 a nm²", "abbreviations": {"acac": "acetylacetonate, C5H7O2"}, "face": "Mo(110)", "about": "Part of a network of reactions for the thermal atomic layer deposition of Mo on itself. The slab was cut from the crystal at rev-vdW-DF2's lattice (a = 3.149 Å), and is 6.7 Å thick, with its lowest 50% of atoms held. In rev-vdW-DF2's tests of this slab with Cl, CO and an adatom, a finer k-mesh than the energies' moved an energy of adsorption by up to 0.03 eV (1.5%), a wider cell (where the site was the same) by 0.02 eV (0.8%), and more held layers by 0.02 eV (0.9%), where the percentages are of those energies' mean size. ", "method": "Plane-wave PAW DFT in our DFT code. rev-vdW-DF2 made the structures and vibrations, from starts that learned potentials proposed, and r²SCAN+rVV10, optB88-vdW and RPBE are single points on those structures. optB88-vdW is close kin to rev-vdW-DF2, so their agreement shows little. RPBE has no dispersion, so it binds large fragments too weakly, to the slab and to each other. A star marks what is adsorbed. Energies are electronic, with no zero-point energy unless they say so. PET-MAD ran with D3 dispersion. The slab is Mo100, with its lowest 50 atoms held, in a cell of 1.75 nm² by 25 Å, with a dipole correction. Its k-mesh is 2×2 shifted for structures and 3×3 for energies, which are extrapolated from a Gaussian smearing of 0.2 eV. Each energy had a search for lower electronic states. rev-vdW-DF2's also tested for a magnet, and the other methods have spin only where it found one. In a bond or a structure the slab's atoms are marked (s) and the layer's (l), and z is from the slab's highest atom under the layer alone. Atoms count as bonded within 1.22 times the sum of their covalent radii plus 0.1 Å, and hollows of different stacking aren't told apart. Wavenumbers are with the slab held still, so by the reduced mass the stretch of a bond to one of its atoms is too low, by up to about half where that atom is much the lighter. The layer is held still too, so the stretch of a heavy atom's bond to one of its light atoms can be several times too low. The layer's copies are spectators, and whatever the equation names is added to them. Every structure has that same count, which stay whole on the slab but are arranged anew, and its energy is taken against the layer alone, as its own search arranged it, which needn't be the lowest way. What is added can squeeze the spectators into the rest of a small cell, which can cost more than on a wide face at this coverage. Only a metal atom that is added, bare or in a complex, may bond to spectators, and not if one of its ligands is their like. Any other bond to one counts as another species, and so as another step. Whether such a layer would form, or last at a process's temperature, isn't tested here.", "the_layer_alone_in_rev-vdW-DF2": {"copies_by_their_bonds": {"C to 1 Mo (×2); C to 2 Mo; O to 2 Mo (×2)": 2, "C to 1 Mo (×3); O to 2 Mo; O to 3 Mo": 1}}, "known_errors": ["Against 9 binding energies of H, O and small molecules on Ru, Rh and Ir, derived from measurements, the mean absolute error was 0.33 eV (29% of the mean size) in rev-vdW-DF2, 0.49 (43%) in r²SCAN+rVV10, 0.33 (29%) in optB88-vdW and 0.29 (25%) in RPBE. In rev-vdW-DF2, all of them were too strong. RPBE's error is mostly that of NH₃ and two alkanes, which it binds too weakly or not at all. In rev-vdW-DF2, 7 differences between them of over 0.2 eV (0.61 on average) were 25% off, and 100% had the right sign. So rev-vdW-DF2 missed our pass mark (0.2 eV and 25%, with differences under 50% off and 85% right in sign). Trends between faces are barely tested. No measured case had a halogen, a precursor or a large ligand, or was on Mo or a compound.", "That check is of clean faces. Among spectators only two values were checked, water's binding among O on Ru and CO's barrier to burning among O on Rh (with 0.44 of a layer, against the measured 0.5), and the mean absolute error was 0.18 eV (20% of the mean size) in rev-vdW-DF2, 0.33 (37%) in r²SCAN+rVV10, 0.18 (21%) in optB88-vdW and 0.27 (30%) in RPBE. These are too few for a pass.", "A lower arrangement may exist. A fragment that is no step's reactant has seldom had such a start.", "Of 161 random states and tops on covered faces, a search twice as long from another seed found one lower by over 0.1 eV for 29 (18%), by 1.12 eV at most, and only a higher one for 25. It found one for 1 of the 2 that had none.", "In 14 random cases with no spin in the narrower cells, VASP's r²SCAN+rVV10 gave the saddles' heights over their two ends within 0.008 eV of this program's on average (1.0% of their mean size), and 0.04 eV at worst."], "search": "The learned potential PET-MAD relaxed 69 starts, and then 32 changes to the lowest. Some were set aside, as a spectator broke up (4 starts); it bonded to a spectator (1 start). Another learned potential relaxed the lowest again. DFT relaxed 4 of the proposed structures.", "reaction": "H2O(g) → O* + H2(g)", "its_energy_eV": {"covered": {"rev-vdW-DF2": -1.89, "r²SCAN+rVV10": -2.03, "optB88-vdW": -1.97, "RPBE": -1.49, "range": "0.54 eV, 29% of their mean size (0.14 eV without RPBE)", "signs": "agree"}, "clean": {"rev-vdW-DF2": -1.82, "r²SCAN+rVV10": -1.92, "optB88-vdW": -1.91, "RPBE": -1.41}}, "rise_from_the_clean_face_eV": {"rev-vdW-DF2": -0.07, "r²SCAN+rVV10": -0.11, "optB88-vdW": -0.06, "RPBE": -0.08, "range": "0.05 eV, of values near zero (0.05 eV without RPBE)", "signs": "agree"}, "in_rev-vdW-DF2": {"bonded": "O to 3 Mo", "bonded_on_the_clean_face": "O to 3 Mo", "bonds_to_the_slab_Å": {"O1–Mo(s)": [2.05, 2.05, 2.05]}, "bader_charge_e": -1.1, "work_function_eV": {"the_layer_alone": 3.88, "with_it": 3.81}, "wavenumbers_cm-1": "310 358 483", "to_the_nearest_spectators_Å": ["O1–H(l) 3.78", "O1–C(l) 3.93", "O1–H(l) 4.40"], "structure_Å": "O1 0.00 0.00 1.09; Mo(s) -1.46 -0.88 -0.06; Mo(s) 0.35 1.64 -0.08; Mo(s) 1.35 -0.96 -0.12; H(l) 0.14 -3.53 2.43; C(l) 2.55 2.18 3.15; H(l) 3.27 -2.39 2.82"}, "notes": ["Some of the clean face's values are from a cell of another width."], "run_times": ["a search for a fragment's layers with the learned potential PET-MAD (212 atoms): 4,289 s on 16 vCPUs (AMD EPYC).", "anneals by molecular dynamics, and relaxations with a learned potential, and not DFT (142 atoms): 137 s on one shared H100.", "relaxations with a learned potential, and not DFT, 2 runs (142 to 143 atoms): 2 to 3 s each on one shared H100.", "rev-vdW-DF2 relaxation of a slab in our DFT code, 9 runs (142 to 143 atoms): 393 to 1,139 s each on 16 vCPUs (AMD EPYC, Intel Xeon).", "a run of our DFT code that needed more memory (142 atoms): 266 s on 16 vCPUs (AMD EPYC).", "rev-vdW-DF2 single point on a slab in our DFT code, with a search for lower electronic states (142 atoms): 374 s on 32 vCPUs (AMD EPYC).", "a search for a fragment's poses with the learned potential PET-MAD (101 atoms): 49 s on 16 vCPUs (AMD EPYC).", "a search for a fragment's poses among spectators with the learned potential PET-MAD (143 atoms): 314 s on 16 vCPUs (AMD EPYC).", "rev-vdW-DF2 single point on a slab in our DFT code, with a search for lower electronic states, 3 runs (142 to 143 atoms): 791 to 903 s each on 16 vCPUs (AMD EPYC, Intel Xeon).", "r²SCAN+rVV10 single point on a slab in our DFT code, with a search for lower electronic states, 2 runs (142 to 143 atoms): 397 to 429 s each on 16 vCPUs (AMD EPYC).", "optB88-vdW single point on a slab in our DFT code, with a search for lower electronic states, 2 runs (142 to 143 atoms): 102 to 150 s each on 16 vCPUs (AMD EPYC).", "RPBE single point on a slab in our DFT code, with a search for lower electronic states, 2 runs (142 to 143 atoms): 138 to 248 s each on 16 vCPUs (Intel Xeon).", "rev-vdW-DF2 force constants of an adsorbate by finite differences in our DFT code (143 atoms): 861 s on 16 vCPUs (Intel Xeon)."]}